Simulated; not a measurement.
{"formula": "MnGaAlSe4", "space_group": "I-4", "property": "magnetic ordering temperature, exchange couplings and magnons", "method": {"name": "r²SCAN+rVV10 fit to collinear orders' energies, with a classical Monte Carlo", "program": "The DFT code and UppASD 6.0.2", "known_error": "On insulators in our tests, it came within a quarter of the measured ordering temperature for 8 of 17, and was mostly too high."}, "notes": ["These values belong to the calculated collinear order, which may well not be the real one, and another order would have others.", "The couplings are from the energies of collinear orders, with the relaxed crystal held. 12 runs were made, in cells of up to 28 atoms. The k-meshes have 16 to 36 points.", "The Curie–Weiss temperature is much rougher than an ordering temperature, and can have the wrong sign where couplings compete.", "A coupling's neighbours are the number of such pairs that an atom of its first site has, on average.", "With the same couplings, quantum spins S would have mean-field and Curie–Weiss temperatures (S + 1)/S times as large as these classical ones.", "For Cr, Mn, Fe and Ni, r²SCAN's couplings are about 1.2 to 2.2 times too strong (judging by Alaei et al., arXiv:2504.15764). Classical spins order too low, which partly hides that in the temperature.", "The remaining notes are on the crystal's structure and ground state.", "Without a U, the gap in r²SCAN+rVV10 of a compound with moments on an open d shell can be several times too narrow.", "r²SCAN+rVV10 can choose the wrong magnetic order, or give one to a crystal that really has none."], "caution": "Some of these results are doubtful; see the notes after them.", "structure": {"cell": {"a": 5.668, "c": 10.735}, "sites": [["Mn", "2a", 0, 0, 0], ["Ga", "2b", 0, 0, 0.5], ["Al", "2c", 0, 0.5, 0.25], ["Se", "8g", 0.2343, 0.2471, 0.6352]], "relaxed_in": "r²SCAN+rVV10", "starting_structure": "a calculated one from the Open Quantum Materials Database"}, "values": {"neel_temperature_K": null, "mean_field_temperature_K": null, "curie_weiss_temperature_K": -37, "model_keeps_the_order": null, "magnon_bandwidth_meV": null, "mean_spins_with_what_they_induce_μB": {"Mn": 5.0}, "chief_couplings": [{"pair": "Mn–Mn", "distance_Å": 5.67, "neighbours": 4, "spins": "half opposed", "J_meV": -0.43}, {"pair": "Mn–Mn", "distance_Å": 6.7, "neighbours": 8, "spins": "half opposed", "J_meV": -0.31}, {"pair": "Mn–Mn", "distance_Å": 8.02, "neighbours": 4, "spins": "opposed", "J_meV": -1.34}]}, "ground_state": {"method": "r²SCAN+rVV10", "program": "dft", "energy_above_hull_meV_per_atom": 0, "magnetic_order": "antiferromagnetic"}, "notes_on_the_results": {"notes": ["They are fitted to E = −Σ J e·e over pairs of unit vectors, so a positive J favours parallel spins. There are 3 couplings, out to 8.0 Å, which take in those of longer bonds. The fit misses the energies by 0.22 meV per spin, where those energies span 7.7 meV per spin. So large a misfit could hide weak couplings that matter, so the results are rough.", "All of one atom's couplings add up to: Mn +5.37 meV. In such a sum each counts as positive where it favours this order. In the model, parallel spins lie 7.5 meV per spin above this order, with the structure held.", "Cooled in UppASD, the model ends in a spiral or canted state, 0.06 meV per spin below this order. That gain is 2.2% of the cooled state's energy. In that state the Mn–Mn pairs at 6.70 Å that are parallel in this order have a mean cosine of −0.14, and the Mn–Mn pairs at 6.70 Å that are opposed in this order have a mean cosine of −0.09. The gain is under twice what the fit misses its own energies by, so it doesn't show which state is really lower.", "In a classical Monte Carlo (UppASD) the cooled state orders at 11 K, against 21 K in mean field. Since that state isn't the collinear order that was calculated, neither of its temperatures is given as a value."]}, "run_times": {"this_property": ["r²SCAN+rVV10 single point, 8 runs (spin-polarised): from 13 s (14 atoms, 32 k-points) to 22 s (28 atoms, 16 k-points) on 16 vCPUs (AMD EPYC), summing to 2.4 min.", "r²SCAN+rVV10 single point, 4 runs (14 atoms, spin-polarised): from 19 s to 32 s (both of those: 30 k-points) on 4 vCPUs (AMD EPYC), summing to 1.7 min.", "UppASD, classical Heisenberg Monte Carlo temperature scan with the model's ground state (2 spins and 16 couplings per cell, supercells of some thousands of spins): 37 s on 16 vCPUs (Intel Xeon).", "Together these used 55 vCPU-minutes."]}}